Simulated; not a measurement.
{"formula": "CdSnAs2", "space_group": "I-42d", "property": "electron–phonon coupling and superconductivity", "method": {"name": "An attempt at harmonic phonons and their coupling to the electrons by linear response in PBEsol, with spin–orbit coupling", "program": "dft", "known_error": "In our tests on 11 heavy superconductors it gave 0.4 to 3.4 times the measured transition temperatures, and typically 0.8 times."}, "notes": ["It's in PBEsol since the DFT code's linear response in r²SCAN doesn't take spin–orbit coupling."], "caution": "Some of these results are doubtful; see the notes after them.", "structure": {"cell": {"a": 6.116, "c": 11.964}, "sites": [["Cd", "4a", 0, 0, 0], ["Sn", "4b", 0, 0, 0.5], ["As", "8d", 0.2541, 0.25, 0.125]], "relaxed_in": "r²SCAN+rVV10", "starting_structure": "a calculated one from the Materials Project"}, "values": {"electron_phonon_coupling_lambda": null, "superconducting_temperature_K": null}, "ground_state": {"method": "r²SCAN+rVV10", "program": "dft", "energy_above_hull_meV_per_atom": 0, "magnetic_order": "none"}, "notes_on_the_results": {"notes": ["No value is given. On its mesh of k-points, and without spin–orbit coupling, PBEsol gives it a gap of about 0.1 eV, so the linear response wasn't started. The crystal may be a semiconductor, or a semimetal whose small pockets that mesh misses.", "The run wasn't on the structure given, but on the one to which it relaxes again in PBEsol without dispersion forces or spin–orbit coupling.", "The remaining notes are on the crystal's structure and ground state.", "The ground state's bands, in r²SCAN+rVV10, touch or overlap only slightly, and that functional can close a real gap."]}, "run_times": {"this_property": ["PBEsol single point, 3 runs (8 atoms): from 8 s (75 k-points) to 13 s (200 k-points) on 4 vCPUs (AMD EPYC), summing to 33 s.", "PBEsol relaxation (8 atoms, 75 k-points, 5 steps): 11 s on 4 vCPUs (AMD EPYC).", "Together these used 2.9 vCPU-minutes."]}}